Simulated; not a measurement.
{"formula": "NbNiTe2", "space_group": "Pmna", "property": "one free layer's structure and bands, and the energy to peel it off the crystal", "method": {"name": "r²SCAN+rVV10", "program": "dft", "known_error": "In our tests its exfoliation energies lay within the wide scatter of measurements for three crystals and 35% under the one measurement for a fourth, and of gapless layers only graphene has been compared, whose work function it put 0.3 eV too low."}, "notes": ["The layer's values leave out spin–orbit coupling.", "The shortest contact between the crystal's layers is Te–Te.", "The layer was relaxed with about 14 Å of vacuum between its images, keeping its symmetry, and wasn't tested for distortions or unstable vibrations. Its cell is converged to about 0.3% by its stress, with any steps made between relaxations in fixed cells.", "The space group and the ground state are the bulk crystal's, as are the sizes of the errors in the later notes, though their warnings about the method hold for the layer too."], "structure": {"free_layer": {"layer_group_in_its_standard_setting": "pman", "cell": {"a": 6.26, "b": 7.902, "gamma": 90.0}, "columns": ["element", "x", "y", "height_Å"], "atoms": [["Ni", 0.1436, 0.0, -0.859], ["Ni", 0.3564, 0.5, -0.859], ["Ni", 0.6436, 0.5, 0.859], ["Ni", 0.8564, 0.0, 0.859], ["Nb", 0.0, 0.2936, 0.0], ["Nb", 0.0, 0.7064, 0.0], ["Nb", 0.5, 0.2064, 0.0], ["Nb", 0.5, 0.7936, 0.0], ["Te", 0.25, 0.25, -2.323], ["Te", 0.25, 0.75, -2.323], ["Te", 0.75, 0.0, -1.642], ["Te", 0.75, 0.5, -1.642], ["Te", 0.25, 0.0, 1.642], ["Te", 0.25, 0.5, 1.642], ["Te", 0.75, 0.25, 2.323], ["Te", 0.75, 0.75, 2.323]], "relaxed_in": "r²SCAN+rVV10"}, "bulk_crystal": {"cell": {"a": 7.93, "b": 7.315, "c": 6.278}, "sites": [["Ni", "4h", 0, 0.1189, 0.143], ["Nb", "4e", 0.2945, 0, 0], ["Te", "4g", 0.25, 0.3175, 0.25], ["Te", "4h", 0, 0.221, 0.7508]], "relaxed_in": "r²SCAN+rVV10", "starting_structure": "a calculated one from the Materials Project"}}, "values": {"exfoliation_energy_meV_per_Å2": 24.6, "exfoliation_energy_meV_per_atom": 77, "layer_band_gap_eV": 0.0, "layer_states_at_fermi_level_per_eV_per_atom": 0.69, "layer_work_function_eV": 4.57, "layer_magnetic_order": "none", "layer_thickness_between_outermost_nuclei_Å": 4.65, "layer_strain_when_freed_percent": {"least": -0.4, "greatest": -0.3}, "layer_spacing_in_the_crystal_Å": 7.32, "shortest_contact_between_layers_Å": 3.91}, "ground_state": {"method": "r²SCAN+rVV10", "program": "dft", "energy_above_hull_meV_per_atom": 0, "magnetic_order": "none"}, "run_times": {"this_property": ["r²SCAN+rVV10 single point, 14 runs (16 atoms): from 20 s (63 k-points, cell with vacuum) to 4.2 min (567 k-points) on 16 vCPUs (Intel Xeon), summing to 19 min.", "r²SCAN+rVV10 relaxation in a fixed cell, 4 runs (16 atoms, 63 k-points, cell with vacuum): from 25 s (6 steps) to 37 s (5 steps) on 16 vCPUs (Intel Xeon), summing to 2.2 min.", "r²SCAN+rVV10 single point with band energies (16 atoms, 63 k-points, bands at 86 k-points, cell with vacuum): 61 s on 16 vCPUs (Intel Xeon).", "Together these used 5.8 vCPU-hours."]}}